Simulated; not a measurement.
{"title": "First ligand exchange, on hydroxylated monoclinic ZrO₂(001), with 7.5 bridging OH per nm²: MoO₂Cl₂ binds at O–H and loses Cl as HCl", "sort": "first ligand exchange", "process": "Steps of this sort occur in a precursor's half-cycle of atomic layer deposition. These molecules and this surface are one of many combinations that were calculated for comparison, and need not be a working process.", "equation": "O–H* + MoO₂Cl₂ → O–MoO₂Cl* + HCl", "notation": "A star marks what is bound to the surface.", "surface": "hydroxylated monoclinic ZrO₂(001), with 7.5 bridging OH per nm²", "molecules": ["MoO₂Cl₂, dichlorodioxomolybdenum", "HCl, hydrogen chloride"], "series": [{"series": "on several surfaces: MoO₂Cl₂ binds at X–H and loses Cl as HCl", "what_changes": "the surface", "here": "hydroxylated monoclinic ZrO₂(001), with 7.5 bridging OH per nm²"}], "method": {"slab": "The slab was cut from the bulk crystal, with 4 trilayers, of which the lowest is held. Water was split on it, at places that were sought with the learned potential PET-MAD and ranked in r²SCAN+rVV10. Its back has the same ending, which is held too. The cell has r²SCAN+rVV10's own lattice constants. For this record DFT relaxed all but the 36 held atoms of the slab's 120 (Zr₃₂H₁₆O₇₂), in a periodic cell of 10.26 by 10.46 Å at 90° (1.07 nm²) that is 27.5 Å high.", "dft": "Plane-wave PAW DFT in our DFT code, with a cutoff of 540 eV (around which the plane waves fade out), the Γ point alone, Gaussian smearing of 0.01 eV and a dipole correction. Each gas is one molecule in a box, at the same cutoff. Structures were converged on r²SCAN+rVV10's own forces, to 0.03 eV/Å unless a doubt says otherwise, by our optimiser, in which a learned potential only chooses the next point. Each energy is then a single point with a search for lower electronic states, magnetic ones included. The values in HSE06-D3(BJ), rev-vdW-DF2, RPBE and ωB97M-V are such single points on r²SCAN+rVV10's structures, and not those methods' own minima or saddles. RPBE has no dispersion term, so can put a state that dispersion binds, as it does a large adsorbed molecule, far too high.", "search": "Paths were searched with the potential PET-MAD (PET-MAD-S 1.6, learned from r²SCAN without spin), with D3(BJ) added. From 28 choices of reacting atoms it relaxed 224 poses with the bonds half made, tried to climb from 44 of them to saddles, and drove the bonds from 20 other starts, and found 12 paths, repeats included. The choices were of these sorts: at an OH bonded to two Zr, with that group's own hydrogen; at an OH bonded to two Zr, with the proton of a neighbour, an OH bonded to two Zr; at an O atom bonded to two Zr, with the proton of a neighbour, an OH bonded to two Zr; at an OH bonded to two Zr, with that group's own hydrogen, from a start that also touches an OH bonded to two Zr; at an OH bonded to two Zr, with that group's own hydrogen, from a start that also touches an O atom bonded to two Zr. A second learned potential made 184 further searches for saddles and relaxed 200 poses of the adsorbed gas. 5 of the lowest paths were then tried in DFT. The record gives one that runs downhill from the gas if there is one, and otherwise the lowest, preferring those without side reactions. Each saddle has a negative curvature in DFT, and was followed down on both sides. A lower path, or another reaction altogether, may exist. Any barrier between the gas and the path's start wasn't searched for in DFT.", "zero_point_terms": "They are harmonic, from the vibrations of 12 atoms at and around the reacting bonds, with all the others held. Each is for r²SCAN+rVV10's own states, and needn't suit a method whose value is between others.", "warnings": "The optimiser's points go through the program's interface for dynamics, which can warn of a trajectory's energy whenever the search jumps to an unrelated structure. A real change of electronic state at a given structure shows against its single point, and is then listed as a doubt."}, "known_errors": ["This sort of step missed our check against measurements. Against 4 measured apparent activation energies, of silanes with silica's OH and of water with Al–CH₃, with zero-point terms added, r²SCAN+rVV10 was off by 0.27 eV on average (31% of their mean size), and too low in 2. On the same structures the error was 0.26 eV (30%) in HSE06-D3(BJ), 0.28 eV (33%) in rev-vdW-DF2, 0.48 eV (56%) in RPBE. Of 5 differences over 0.3 eV between those cases, r²SCAN+rVV10 had the right sign in 3, and was off by 0.45 eV (55%) on average. One reference was measured in supercritical CO₂, and one is our slope through two measured rates. No barrier of a metal precursor, or on a nitride, was checked. As a rough test of energies, one molecule's ligand exchanges in r²SCAN+rVV10 released this share of a whole cycle's measured heat, which includes the film's condensation: 72% for Al₂O₃.", "In 97 random steps of this kind, searched with one potential, a second search with twice the tries found a path more than 0.1 eV lower, or one with no barrier, in 16, where barriers averaged 0.9 eV. Three slower ones hadn't ended, and neither search can find a mechanism that wasn't among its routes.", "On our structures, mostly of non-metals, VASP's single points repeated 133 of r²SCAN+rVV10's barriers to 0.008 eV on average (1% of their mean size), and 159 reaction energies to 0.012 eV (1%). A finer k-mesh moved such values by under 0.01 eV on average (under 1%), and by 0.17 eV at most.", "Energies are electronic ones, extrapolated to no smearing, with no zero-point, thermal or entropy terms and no spin–orbit coupling. They hold for this slab and coverage, and the slab's size wasn't varied for this case."], "reacting_bonds": {"site_and_mechanism": "at an OH bonded to two Zr, with the proton of a neighbour, an OH bonded to two Zr", "bonds_to_form": ["H110–Cl124", "Mo121–O114"], "bonds_to_break": ["O103–H110"], "bonds_free_to_break_or_stay": ["Mo121–Cl124"]}, "outcome": "Two saddles were found on the path.", "values": [{"quantity": "barrier"}, {"quantity": "saddle's energy from the gas"}, {"quantity": "reverse barrier"}, {"quantity": "adsorption energy", "definition": "The energy of the path's start less that of the reactants apart. It's negative where the gas binds, before it reacts. Only places near the reacting sites were searched.", "eV": {"r²SCAN+rVV10": -2.07, "HSE06-D3(BJ)": -2.23, "rev-vdW-DF2": -1.66, "RPBE": -0.22, "ωB97M-V": -2.1}, "agreement": "The slab's 4 methods with dispersion agree on the sign, and span 0.57 eV, or 28% of r²SCAN+rVV10's value. RPBE, without dispersion, has the same sign as r²SCAN+rVV10.", "zero_point_term_to_add_eV": {"r²SCAN+rVV10": 0.04}}, {"quantity": "reaction energy", "definition": "The energy of the products apart less that of the reactants apart. It's negative where the step releases energy. The surface after was relaxed from this path's end, and may not be in its lowest form.", "eV": {"r²SCAN+rVV10": -1.38, "HSE06-D3(BJ)": -1.43, "rev-vdW-DF2": -1.13, "RPBE": 0.07, "ωB97M-V": -1.5}, "agreement": "The slab's 4 methods with dispersion agree on the sign, and span 0.37 eV, or 27% of r²SCAN+rVV10's value. RPBE, without dispersion, has the opposite sign to r²SCAN+rVV10.", "zero_point_term_to_add_eV": {"r²SCAN+rVV10": -0.11}}, {"quantity": "reaction energy before anything leaves", "definition": "The energy of the path's end less that of the reactants apart.", "eV": {"r²SCAN+rVV10": -1.63, "HSE06-D3(BJ)": -1.71, "rev-vdW-DF2": -1.36, "RPBE": 0.07, "ωB97M-V": -1.7}, "agreement": "The slab's 4 methods with dispersion agree on the sign, and span 0.35 eV, or 21% of r²SCAN+rVV10's value. RPBE, without dispersion, has the opposite sign to r²SCAN+rVV10.", "zero_point_term_to_add_eV": {"r²SCAN+rVV10": -0.07}}, {"quantity": "desorption energy of what leaves", "definition": "The energy of the products apart less that of the path's end. It includes the surface's relaxation afterwards, and no barrier to it was searched for.", "eV": {"r²SCAN+rVV10": 0.25, "HSE06-D3(BJ)": 0.28, "rev-vdW-DF2": 0.23, "RPBE": 0.0, "ωB97M-V": 0.2}, "agreement": "The slab's 4 methods with dispersion agree on the sign, and span 0.08 eV, or 32% of r²SCAN+rVV10's value.", "zero_point_term_to_add_eV": {"r²SCAN+rVV10": -0.04}}], "notes": ["Where two minima follow each other on the path, the saddle between them wasn't located. They can differ in conformation or in bonding.", "A separate search over sites and conformers found no product of this equation alone that lies more than 0.05 eV below this path's.", "HSE06-D3(BJ)'s values are less sure, since the program warned of the path's start (dispersion reference change)."], "states": {"about": "All of these are r²SCAN+rVV10's, unless a key names another method. An atom's number is its place in the cell, and a bonded neighbour is any atom within about 1.3 times the sum of the covalent radii, which at a saddle can be a mere contact. Energies count from the surface before the step, with any arriving gas far away. An imaginary wavenumber is from DFT's curvature along a direction that the optimiser's model gave, so its size is a lower limit. Stiff vibrations are the harmonic ones above 1300 cm⁻¹, of the atoms around the reacting bonds alone. A slab's gap and edges are those of the whole thin slab at its k-points, surface states and underside included, so they aren't the material's own. Where a molecule has no bound empty level, its LUMO is a state of its box. The dipole is the whole cell's, and is positive where its positive end is on top.", "in_order": [{"state": "the surface before the step", "is": "a minimum", "lengths_Å": {"O103–H110": 0.97}, "stiff_vibrations_per_cm": [3575, 3842], "bonded_neighbours_Å": {"O103": "H110 0.97, Zr99 2.17, Zr94 2.20", "H110": "O103 0.97", "O114": "H117 0.96, Zr97 2.16, Zr94 2.22"}, "bader_charges_e": {"O103": -1.32, "H110": 0.62, "O114": -1.28}, "gap_eV": {"r²SCAN+rVV10": 4.4, "HSE06-D3(BJ)": 5.53}, "band_edges_from_the_vacuum_eV": {"r²SCAN+rVV10": {"highest_filled": -7.09, "lowest_empty": -2.69}, "HSE06-D3(BJ)": {"highest_filled": -7.85, "lowest_empty": -2.32}}, "dipole_e_Å": -0.02}, {"state": "the arriving gas", "is": "a molecule of MoO₂Cl₂", "lengths_Å": {"Mo121–Cl124": 2.25}, "bonded_neighbours_Å": {"Mo121": "O122 1.68, O123 1.68, Cl125 2.25, Cl124 2.25", "Cl124": "Mo121 2.25"}, "bader_charges_e": {"Mo121": 2.46, "Cl124": -0.48}, "homo_lumo_gap_eV": {"r²SCAN+rVV10": 4.18, "HSE06-D3(BJ)": 5.28}}, {"state": "the path's start", "is": "a minimum", "energy_eV": -2.07, "lengths_Å": {"H110–Cl124": 2.25, "Mo121–O114": 2.62, "O103–H110": 0.97, "Mo121–Cl124": 2.62}, "stiff_vibrations_per_cm": [3686, 3786], "bonded_neighbours_Å": {"O103": "H110 0.97, Zr94 2.11, Zr99 2.18", "H110": "O103 0.97", "O114": "H117 0.96, Zr97 2.27, Zr94 2.27", "Mo121": "O122 1.68, O123 1.75, O105 1.92, Cl125 2.28, Cl124 2.62", "Cl124": "Mo121 2.62, Zr99 2.94"}, "bader_charges_e": {"O103": -1.29, "H110": 0.6, "O114": -1.29, "Mo121": 2.61, "Cl124": -0.67, "sum over the atoms from the gas": -0.26}, "gap_eV": {"r²SCAN+rVV10": 2.87, "HSE06-D3(BJ)": 3.94}, "dipole_e_Å": -0.41, "other_bonds_since_the_reactants": "Zr97–O123, Zr99–Cl124 and O105–Mo121 formed"}, {"state": "saddle 1", "is": "a saddle", "energy_eV": -0.31, "lengths_Å": {"H110–Cl124": 1.29, "Mo121–O114": 2.4, "O103–H110": 2.97, "Mo121–Cl124": 3.32}, "angles_deg": {"O103–H110–Cl124": 90, "Mo121–Cl124–H110": 68, "Cl124–Mo121–O114": 96}, "imaginary_wavenumber_per_cm": 118, "stiff_vibrations_per_cm": [2838, 3767], "bonded_neighbours_Å": {"O103": "Zr94 1.96, Zr99 2.03", "H110": "Cl124 1.29", "O114": "H117 0.97, Zr97 2.19, Zr94 2.39, Mo121 2.40", "Mo121": "O122 1.69, O123 1.72, O105 1.85, O114 2.40, Cl125 2.31", "Cl124": "H110 1.29, Zr99 3.17"}, "bader_charges_e": {"O103": -1.27, "H110": 0.34, "O114": -1.28, "Mo121": 2.61, "Cl124": -0.32}, "gap_eV": {"r²SCAN+rVV10": 3.06, "HSE06-D3(BJ)": 4.14}, "dipole_e_Å": -0.15, "other_bonds_since_the_reactants": "Zr97–O123, Zr99–Cl124 and O105–Mo121 formed"}, {"state": "intermediate 1", "is": "a minimum", "energy_eV": -0.47, "lengths_Å": {"H110–Cl124": 1.38, "Mo121–O114": 2.22, "O103–H110": 3.81, "Mo121–Cl124": 3.63}, "other_bonds_since_the_reactants": "Zr99–Cl124 and O105–Mo121 formed"}, {"state": "saddle 2", "is": "a saddle", "energy_eV": -0.45, "lengths_Å": {"H110–Cl124": 1.33, "Mo121–O114": 2.25, "O103–H110": 4.13, "Mo121–Cl124": 3.89}, "angles_deg": {"O103–H110–Cl124": 82, "Mo121–Cl124–H110": 34, "Cl124–Mo121–O114": 127}, "imaginary_wavenumber_per_cm": 38, "stiff_vibrations_per_cm": [2295, 3765], "bonded_neighbours_Å": {"O103": "Zr94 1.98, Zr99 2.05", "H110": "Cl124 1.33", "O114": "H117 0.97, Zr97 2.20, Zr94 2.39, Mo121 2.25", "Mo121": "O123 1.68, O122 1.72, O105 1.92, O114 2.25, Cl125 2.29", "Cl124": "H110 1.33"}, "bader_charges_e": {"O103": -1.28, "H110": 0.41, "O114": -1.29, "Mo121": 2.63, "Cl124": -0.43}, "gap_eV": {"r²SCAN+rVV10": 3.13, "HSE06-D3(BJ)": 4.22}, "dipole_e_Å": -0.42, "other_bonds_since_the_reactants": "O105–Mo121 formed"}, {"state": "intermediate 2", "is": "a minimum", "energy_eV": -1.77, "lengths_Å": {"H110–Cl124": 1.32, "Mo121–O114": 2.2, "O103–H110": 4.29, "Mo121–Cl124": 4.4}, "stiff_vibrations_per_cm": [2441, 3780], "bonded_neighbours_Å": {"O103": "Zr94 2.05, Zr99 2.17, Mo121 2.11", "H110": "Cl124 1.32", "O114": "H117 0.96, Mo121 2.20, Zr97 2.22, Zr94 2.40", "Mo121": "O123 1.69, O122 1.76, O105 1.96, O103 2.11, O114 2.20, Cl125 2.40", "Cl124": "H110 1.32"}, "bader_charges_e": {"O103": -1.3, "H110": 0.4, "O114": -1.3, "Mo121": 2.72, "Cl124": -0.41}, "gap_eV": {"r²SCAN+rVV10": 2.97, "HSE06-D3(BJ)": 4.05}, "dipole_e_Å": -0.52, "other_bonds_since_the_reactants": "Zr99–O122, O103–Mo121 and O105–Mo121 formed"}, {"state": "the path's end", "is": "a minimum", "energy_eV": -1.63, "lengths_Å": {"H110–Cl124": 1.3, "Mo121–O114": 2.22, "O103–H110": 4.27, "Mo121–Cl124": 4.49}, "stiff_vibrations_per_cm": [2632, 3786], "bonded_neighbours_Å": {"O103": "Zr94 2.04, Zr99 2.17, Mo121 2.13", "H110": "Cl124 1.30", "O114": "H117 0.96, Zr97 2.21, Zr94 2.41, Mo121 2.22", "Mo121": "O123 1.69, O122 1.75, O105 1.96, O103 2.13, O114 2.22, Cl125 2.41", "Cl124": "H110 1.30"}, "bader_charges_e": {"O103": -1.3, "H110": 0.34, "O114": -1.3, "Mo121": 2.71, "Cl124": -0.36}, "gap_eV": {"r²SCAN+rVV10": 3.11, "HSE06-D3(BJ)": 4.25}, "dipole_e_Å": -0.47, "other_bonds_since_the_reactants": "Zr99–O122, O103–Mo121 and O105–Mo121 formed"}, {"state": "the surface after the step", "is": "a minimum", "lengths_Å": {"Mo121–O114": 2.22}, "stiff_vibrations_per_cm": [3786], "bonded_neighbours_Å": {"O103": "Zr94 2.05, Zr99 2.16, Mo121 2.13", "O114": "H117 0.96, Zr97 2.21, Zr94 2.39, Mo121 2.22", "Mo121": "O123 1.69, O122 1.75, O105 1.97, O103 2.13, O114 2.22, Cl125 2.39"}, "bader_charges_e": {"O103": -1.3, "O114": -1.3, "Mo121": 2.71}, "gap_eV": {"r²SCAN+rVV10": 3.15, "HSE06-D3(BJ)": 4.23}, "band_edges_from_the_vacuum_eV": {"r²SCAN+rVV10": {"highest_filled": -7.65, "lowest_empty": -4.5}, "HSE06-D3(BJ)": {"highest_filled": -8.36, "lowest_empty": -4.13}}, "dipole_e_Å": -0.42, "other_bonds_since_the_reactants": "Zr99–O122, O103–Mo121 and O105–Mo121 formed"}, {"state": "the leaving gas", "is": "a molecule of HCl", "lengths_Å": {"H110–Cl124": 1.28}, "stiff_vibrations_per_cm": [2970], "bonded_neighbours_Å": {"H110": "Cl124 1.28", "Cl124": "H110 1.28"}, "bader_charges_e": {"H110": 0.29, "Cl124": -0.29}, "homo_lumo_gap_eV": {"r²SCAN+rVV10": 7.77, "HSE06-D3(BJ)": 8.29}}]}, "structures": {"about": "Positions in Å of the reacting groups and the atoms that hold them, with the vacuum along +z. The slab is periodic in its plane, so two bonded atoms may be printed a cell apart. The minima and saddles are r²SCAN+rVV10's.", "the path's start": "Zr94 1.73 2.74 15.58; Zr97 3.85 5.46 15.92; Zr99 -1.35 5.49 15.96; O103 0.36 4.19 16.29; O105 2.19 6.46 16.79; H110 0.70 4.49 17.15; O114 2.73 3.97 17.20; H117 3.25 3.34 17.72; Mo121 2.56 6.15 18.64; O122 2.54 7.64 19.42; O123 4.23 5.95 18.14; Cl124 -0.05 6.10 18.53; Cl125 2.35 4.61 20.31", "saddle 1": "Zr94 1.60 2.89 15.67; Zr97 3.89 5.44 15.84; Zr99 -1.24 5.38 15.92; O103 0.39 4.26 16.38; O105 2.25 6.45 16.90; H110 0.03 4.97 19.24; O114 2.94 4.07 17.26; H117 3.47 3.36 17.65; Mo121 2.85 6.06 18.61; O122 2.57 7.49 19.46; O123 4.52 6.03 18.25; Cl124 -0.46 6.11 18.90; Cl125 2.31 4.47 20.20", "saddle 2": "Zr94 1.57 2.90 15.68; Zr97 3.92 5.41 15.77; Zr99 -1.24 5.39 15.92; O103 0.46 4.36 16.41; O105 2.48 6.44 16.88; H110 -0.02 7.09 19.48; O114 3.01 4.03 17.22; H117 3.52 3.32 17.63; Mo121 2.35 5.67 18.63; O122 1.58 7.02 19.35; O123 3.90 5.68 19.25; Cl124 -1.30 6.87 19.24; Cl125 1.20 3.98 19.66", "the path's end": "Zr94 1.66 2.75 15.60; Zr97 3.84 5.43 15.83; Zr99 -1.27 5.46 15.95; O103 0.60 4.40 16.18; O105 2.31 6.43 16.87; H110 -1.25 3.69 19.96; O114 2.91 4.00 17.23; H117 3.34 3.35 17.80; Mo121 1.25 5.25 18.02; O122 -0.29 6.06 17.96; O123 1.98 5.66 19.49; Cl124 -2.48 4.05 20.23; Cl125 0.59 3.10 18.88"}, "run_times": ["search for the step's paths with the learned potential PET-MAD and D3(BJ) (125 atoms): 8,692 s on 16 vCPUs (AMD EPYC).", "first guesses at the step's saddles with the learned potential PET-MAD and D3(BJ) (125 atoms): 645 s on 16 vCPUs (AMD EPYC).", "searches for saddles and their ends with a learned potential, and not DFT, 3 runs (125 atoms): 18 to 201 s each on one shared H100.", "turning groups about their bonds, with no energies: 3 s on 4 vCPUs (Intel Xeon).", "relaxations with a learned potential, and not DFT, 2 runs (123 to 125 atoms): 33 to 45 s each on one shared H100.", "checks of the proposed structures with the learned potential PET-MAD and D3(BJ), 2 runs (125 atoms): 61 to 852 s each on 8 vCPUs (AMD EPYC).", "r²SCAN+rVV10 relaxation in our DFT code, with the learned potential PET-MAD choosing the steps, 10 runs (120 to 125 atoms): 49 to 82 s each on 16 vCPUs (AMD EPYC, Intel Xeon).", "r²SCAN+rVV10 single point in our DFT code, with a search for lower electronic states, 16 runs (120 to 125 atoms): 62 to 254 s each on 16 vCPUs (AMD EPYC, Intel Xeon).", "r²SCAN+rVV10 relaxation of a molecule in our DFT code, with the learned potential PET-MAD choosing the steps, 2 runs (2 to 5 atoms): 17 to 30 s each on 8 vCPUs (AMD EPYC, Intel Xeon).", "r²SCAN+rVV10 single point of a molecule in our DFT code, with a search for lower electronic states, 2 runs (2 to 5 atoms): 25 to 30 s each on 8 vCPUs (AMD EPYC).", "r²SCAN+rVV10 search for saddles and their ends in our DFT code, with the learned potential PET-MAD choosing the steps (125 atoms): 5,657 s on 16 vCPUs (AMD EPYC).", "search for the lowest product with the learned potential PET-MAD and D3(BJ) (125 atoms): 469 s on 16 vCPUs (AMD EPYC).", "rev-vdW-DF2 single point of a molecule in our DFT code, with a search for lower electronic states, 2 runs (2 to 5 atoms): 10 to 18 s each on 8 vCPUs (AMD EPYC).", "RPBE single point of a molecule in our DFT code, with a search for lower electronic states, 2 runs (2 to 5 atoms): 5 to 9 s each on 8 vCPUs (AMD EPYC).", "HSE06-D3(BJ) single point of a molecule in our DFT code, with a search for lower electronic states, 2 runs (2 to 5 atoms): 19 to 27 s each on 8 vCPUs (AMD EPYC, Intel Xeon).", "ωB97M-V single point of a molecule in our DFT code, with a search for lower electronic states, 2 runs (2 to 5 atoms): 25 to 39 s each on 8 vCPUs (AMD EPYC).", "rev-vdW-DF2 single point in our DFT code, with a search for lower electronic states, 2 runs (120 to 125 atoms): 77 to 91 s each on 16 vCPUs (AMD EPYC, Intel Xeon).", "RPBE single point in our DFT code, with a search for lower electronic states, 2 runs (120 to 125 atoms): 46 to 152 s each on 16 vCPUs (AMD EPYC, Intel Xeon).", "HSE06-D3(BJ) single point in our DFT code, with a search for lower electronic states, 2 runs (120 to 125 atoms): 13 to 16 s each on one H200.", "ωB97M-V single point in our DFT code, with a search for lower electronic states, 2 runs (120 to 125 atoms): 35 to 42 s each on one H200.", "rev-vdW-DF2 single points on 5 structures in our DFT code, with a search for lower electronic states (125 atoms): 406 s on 16 vCPUs (AMD EPYC).", "RPBE single points on 5 structures in our DFT code, with a search for lower electronic states (125 atoms): 248 s on 16 vCPUs (AMD EPYC).", "HSE06-D3(BJ) single points on 5 structures in our DFT code, with a search for lower electronic states (125 atoms): 76 s on one H200.", "ωB97M-V single points on 5 structures in our DFT code, with a search for lower electronic states (125 atoms): 167 s on one H200.", "r²SCAN+rVV10 force constants by finite differences in our DFT code, 7 runs (120 to 125 atoms): 419 to 1,048 s each on 16 vCPUs (AMD EPYC, Intel Xeon).", "r²SCAN+rVV10 force constants by finite differences in our DFT code, 2 runs (2 to 5 atoms): 22 to 70 s each on 8 vCPUs (AMD EPYC)."]}